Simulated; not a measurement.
{"step": "CH3CH2CHC* → CH3CHCHC* + H*", "face": "Ru(10-11)", "about": "Part of a network of reactions for the thermal atomic layer deposition of Ru on itself. The slab was cut from the crystal at rev-vdW-DF2's lattice (a = 2.711, c = 4.276 Å), and is 6.5 Å thick, with its lowest 50% of atoms held. In rev-vdW-DF2 its surface energy is 10% above that of the lowest face that was tried, (0001). In rev-vdW-DF2's tests of this slab with Cl, CO and an adatom, a finer k-mesh than the energies' moved an energy of adsorption by up to 0.02 eV (1.0%), a wider cell (where the site was the same) by 0.008 eV (0.4%), and more held layers by 0.09 eV (4.8%), where the percentages are of those energies' mean size.", "method": "Plane-wave PAW DFT in our DFT code. rev-vdW-DF2 made the structures and vibrations, from starts that learned potentials proposed, and r²SCAN+rVV10, optB88-vdW and RPBE are single points on those structures. optB88-vdW is close kin to rev-vdW-DF2, so their agreement shows little, and RPBE has no dispersion, so it binds large fragments too weakly. A star marks what is adsorbed. Each fragment is alone in its cell on a clean face, where a film that grows is crowded and rough. Energies are electronic, with no zero-point energy unless they say so. The slab is Ru56, with its lowest 28 atoms held, in a cell of 0.93 nm² by 25 Å, with a dipole correction. Its k-mesh is 2×2 shifted for structures and 3×3 for energies, which are extrapolated from a Gaussian smearing of 0.2 eV. Each energy had a search for lower electronic states. rev-vdW-DF2's also tested for a magnet, and the other methods have spin only where it found one. Wavenumbers are with the slab held still, so by the reduced mass the stretch of a bond to one of its atoms is too low, by up to about half where that atom is much the lighter. Reactants and products are each at their lowest found, and apart, from runs that aren't among those timed here. Atoms count as bonded within 1.22 times the sum of their covalent radii plus 0.1 Å, and hollows of different stacking aren't told apart.", "search": "The learned potential PET-MAD began 18 scans and 40 guesses with the bonds half made, and refined the lowest, which it also tried at 24 other places. Another learned potential climbed from 32 copies of the lowest tops. DFT tried 3 of the lowest paths, and a lower one may exist. Moves between sites and conformers are taken to be faster than the step. One calculator jumped between all these structures, which is the likely cause of any warning on its trajectory's energy.", "known_errors": ["Against 15 barriers of small molecules on Ru, Rh, Ir and NiAl, derived from measurements (three are those of functionals that match molecular beams, one of them RPBE), the mean absolute error was 0.41 eV (46% of the mean size) in rev-vdW-DF2, 0.50 (55%) in r²SCAN+rVV10, 0.35 (39%) in optB88-vdW and 0.16 (18%) in RPBE. On average rev-vdW-DF2 put the 7 from the gas 0.56 eV (77%) too low, the 5 splittings on the surface 0.29 eV (31%) too low and the 3 recombinations 0.28 eV (22%) too high. In rev-vdW-DF2, 29 differences between them of over 0.2 eV (0.87 on average) were 58% off, and 86% had the right sign. So rev-vdW-DF2 missed our pass mark (0.2 eV and 25%, with differences under 50% off and 85% right in sign). RPBE met it. Trends between faces are barely tested. No measured case had a halogen, a precursor or a large ligand, or was on Mo or a silicide.", "A random 162 steps were searched again on PET-MAD alone, about three times as hard and from another seed. In rev-vdW-DF2 its top was over 0.1 eV lower (about 14% of a typical barrier) in 24, and that much higher in 11. Only 10 of the lower ones were converged saddles that lead to the products, and those were at most 0.5 eV lower.", "As a test of the program alone, VASP made r²SCAN+rVV10 single points on the same structures for 1099 steps of smaller fragments without spin. Its barriers differed from our DFT code's by a mean 0.004 eV (0.6% of their mean size), and by at most 0.03."], "outcome": "The top is a saddle that was converged on DFT's forces, with a negative curvature along its mode. DFT relaxations from its two sides gave the structures before and after it. Those could stop at 0.05 eV/Å, so either may be a shelf and no true minimum.", "top_above_the_reactants_eV": {"rev-vdW-DF2": 0.22, "r²SCAN+rVV10": 0.16, "optB88-vdW": 0.32, "RPBE": 0.36, "range": "0.20 eV, 75% of their mean size (0.16 eV without RPBE)"}, "reaction_energy_eV": {"rev-vdW-DF2": -0.5, "r²SCAN+rVV10": -0.62, "optB88-vdW": -0.41, "RPBE": -0.32, "range": "0.30 eV, 65% of their mean size (0.21 eV without RPBE)", "signs": "agree"}, "rates": {"about": "By transition-state theory, at kT/h over the highest in free energy of the top and the two sides, with no tunnelling, diffusion or count of equivalent paths. Where two fragments meet, a constant is per site, and is to be multiplied by both coverages. The adsorbate's atoms vibrate harmonically on a rigid slab, with imaginary modes and those under 50 cm⁻¹ raised to that, which understates the entropy of what is loosely bound.", "°C": [200, 300, 400], "forward": {"rev-vdW-DF2_zero_point_change_to_the_top_eV": -0.13, "rev-vdW-DF2_prefactor_over_the_top_at_300_°C_per_s": "3.8e+12", "log10_rate_constant_per_s": {"rev-vdW-DF2": [11.6, 11.8, 12.0], "r²SCAN+rVV10": [12.2, 12.3, 12.4], "optB88-vdW": [10.5, 10.9, 11.2], "RPBE": [10.1, 10.6, 10.9], "range": [2.1, 1.7, 1.5], "range_without_RPBE": [1.7, 1.4, 1.2]}}, "backward": {"rev-vdW-DF2_zero_point_change_to_the_top_eV": 0.0, "rev-vdW-DF2_prefactor_over_the_top_at_300_°C_per_s": "9.6e+12", "log10_rate_constant_per_s": {"rev-vdW-DF2": [5.3, 6.7, 7.7], "r²SCAN+rVV10": [4.7, 6.2, 7.2], "optB88-vdW": [5.2, 6.6, 7.6], "RPBE": [5.7, 7.0, 7.9], "range": [1.0, 0.8, 0.7], "range_without_RPBE": [0.6, 0.5, 0.5]}}}, "in_rev-vdW-DF2": {"apart": {"CH3CH2CHC*": "C to 4 Ru; C to 1 Ru", "CH3CHCHC*": "C to 4 Ru; C to 1 Ru (×2)", "H*": "H to 3 Ru"}, "along_the_path": {"before": {"eV_against_the_top_on_the_structures_mesh": -0.09, "parting_C4–H5_Å": 1.19, "bonded": "C to 4 Ru; C to 1 Ru (×2); H to 1 Ru"}, "top": {"eV_against_the_top_on_the_structures_mesh": 0.0, "parting_C4–H5_Å": 1.46, "bonded": "C to 4 Ru; C to 1 Ru (×2); H to 1 Ru"}, "after": {"eV_against_the_top_on_the_structures_mesh": -0.51, "parting_C4–H5_Å": 2.44, "bonded": "C to 4 Ru; C to 1 Ru (×2); H to 3 Ru"}}, "at_the_top": {"bonds_to_the_slab_Å": {"C1–Ru(s)": [2.04, 2.06, 2.22, 2.38], "C2–Ru(s)": [2.19], "C4–Ru(s)": [2.29], "H5–Ru(s)": [1.72]}, "own_bonds_Å": {"C1–C2": 1.43, "C2–C4": 1.47, "C4–C7": 1.51}, "bader_charge_e": -0.56, "bader_charges_e": {"C1": -0.54, "C2": -0.11, "C4": -0.06, "C7": 0.04}, "work_function_eV": {"clean": 5.2, "with_it": 4.36}, "d_band_centre_of_the_bonded_atoms_when_clean_eV": -1.38, "largest_move_of_a_slab_atom_Å": 0.18, "wavenumbers_cm-1": "783i 53 119 187 218 237 325 343 439 450 566 595 823 902 993 1059 1105 1125 1178 1260 1337 1359 1430 1437 1728 2939 2959 2993 3006 3023", "structure_Å": "C1 0.00 0.00 0.94; C2 -0.17 1.02 1.93; H3 0.70 1.57 2.33; C4 -1.50 1.37 2.44; H5 -2.44 1.88 1.46; H6 -2.13 0.50 2.67; C7 -1.56 2.50 3.45; H8 -2.60 2.83 3.60; H9 -0.97 3.36 3.11; H10 -1.17 2.15 4.42; Ru(s) 1.33 1.56 -0.27; Ru(s) 1.30 -1.12 -0.20; Ru(s) -1.33 1.61 0.17; Ru(s) -1.36 -1.24 0.04"}}, "run_times": ["a search for a fragment's poses with the learned potential PET-MAD (66 atoms): 488 s on 16 vCPUs (Intel Xeon).", "a search for a step's saddles with the learned potential PET-MAD (66 atoms): 1,086 s on 16 vCPUs (Intel Xeon).", "rev-vdW-DF2 search for a saddle and its ends in our DFT code, with the learned potential PET-MAD choosing the steps (66 atoms): 1,813 s on 16 vCPUs (Intel Xeon).", "rev-vdW-DF2 relaxation of a slab in our DFT code (56 atoms): 27 s on 16 vCPUs (AMD EPYC).", "rev-vdW-DF2 single point on a slab in our DFT code, with a search for lower electronic states, 3 runs (56 to 66 atoms): 19 to 386 s each on 16 vCPUs (AMD EPYC).", "r²SCAN+rVV10 single point on a slab in our DFT code, with a search for lower electronic states, 2 runs (56 to 66 atoms): 107 to 166 s each on 16 vCPUs (AMD EPYC, Intel Xeon).", "optB88-vdW single point on a slab in our DFT code, with a search for lower electronic states, 2 runs (56 to 66 atoms): 68 to 115 s each on 16 vCPUs (Intel Xeon).", "RPBE single point on a slab in our DFT code, with a search for lower electronic states, 2 runs (56 to 66 atoms): 29 to 109 s each on 16 vCPUs (AMD EPYC, Intel Xeon).", "searches for saddles and their ends with a learned potential, and not DFT (66 atoms): 16 s on one shared H100.", "rev-vdW-DF2 force constants of an adsorbate by finite differences in our DFT code, 2 runs (66 atoms): 247 to 309 s each on 16 vCPUs (AMD EPYC)."]}